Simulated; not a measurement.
{"formula": "Co3Ir", "space_group": "Pm-3m", "property": "Bader charges", "method": {"name": "r²SCAN, with Bader's analysis of the density", "program": "our DFT code", "known_error": "In our tests on over 100 crystals, our DFT code's and VASP's mean charges of an element differed by 0.01 e in the median, and by about 0.3 e at most, in perchlorates, where our DFT code's match a calculation with all the electrons."}, "notes": ["A Bader charge is not an oxidation state: in a salt it's usually smaller, and in an alloy it also counts how the atoms share the space.", "Our own script averages the atoms' charges, and gives any maximum of the density on a bond between two like atoms of a non-metal or metalloid to those atoms.", "Electrons between the atoms, as in an electride, count as an atom's unless the density has a maximum there.", "The values leave out spin–orbit coupling.", "The remaining notes are on the crystal's structure and ground state.", "r²SCAN puts the magnetic metals Cr, Fe and Co too low in energy beside many of their compounds, so one that has been made can seem unstable, most of all where that element is among its competing phases.", "The magnetic orders were compared without spin–orbit coupling, which is strong on Ir, and can change which is lowest.", "r²SCAN can give a metal moments that are too large, or that the real one lacks, and can choose the wrong order."], "values": {"mean_charges_e": {"Co": 0.29, "Ir": -0.86}, "mean_basin_volumes_Å3": {"Co": 10.4, "Ir": 17.1}}, "structure": {"cell": {"a": 3.639}, "sites": [["Co", "3c", 0, 0.5, 0.5], ["Ir", "1a", 0, 0, 0]], "relaxed_in": "r²SCAN", "starting_structure": "a calculated one from the Materials Project"}, "ground_state": {"method": "r²SCAN", "program": "our DFT code", "energy_above_hull_meV_per_atom": 18, "magnetic_order": "ferromagnetic"}, "run_times": {"this_property": ["Our DFT code, r²SCAN single point with Bader charges (4 atoms, 4,394 k-points, spin-polarised): 49 s on 4 vCPUs (AMD EPYC)."]}}